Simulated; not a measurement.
{"title": "O in place of As, by its depth in GaAs(001)-c(4×4)β", "sort": "surface segregation", "process": "epitaxy on GaAs from the vapour, or its doping, pretreatment or contamination", "equation": "O (deep) + As (shallow) → O (shallow) + As (deep)", "surface": "GaAs(001)-c(4×4)β: blocks of three As dimers on a whole layer of As. It is clean.", "series": [{"series": "surface segregation, as the dopant changes (its sublattice: anion sites; crystal: GaAs; face: (001)-c(4×4)β; cover: none)", "what_changes": "the dopant", "here": "O"}, {"series": "surface segregation, as the face changes (dopant: O; its sublattice: anion sites; crystal: GaAs; cover: none)", "what_changes": "the face", "here": "(001)-c(4×4)β"}], "method": {"slab": "The slab has 14 atomic layers, and was built at the bulk's r²SCAN+rVV10 lattice constants. Its lowest two layers are held, as is the underside's ending of H on three dangling bonds in four. The top's reconstruction and cover were chosen, and weren't tested against others. The dopant was relaxed from the lattice's sites, and from those with four neighbours in the lattice also with one bond stretched. No other form, such as an interstitial, was searched for. For this record DFT relaxed all but the 28 held atoms of the slab's 122 (Ga₄₈As₆₁H₁₂O), in a periodic cell of 11.30 by 11.30 Å at 90° (1.28 nm²) that is 32.5 Å high.", "dft": "Plane-wave PAW DFT in our DFT code, with a cutoff of 540 eV (around which the plane waves fade out), a 2×2 mesh of k-points shifted from Γ by 0.5 and 0.5 of a step, Gaussian smearing of 0.02 eV and a dipole correction. Structures were converged on r²SCAN+rVV10's own forces, to 0.03 eV/Å unless a doubt says otherwise, by our optimiser, in which a learned potential only chooses the next point. Each energy is then a single point with a search for lower electronic states, magnetic ones included. The values in HSE06-D3(BJ), rev-vdW-DF2 and RPBE are such single points on r²SCAN+rVV10's structures, and not those methods' own minima or saddles. RPBE has no dispersion term, so can put a state that dispersion binds, as it does a large adsorbed molecule, far too high.", "search": "Each slab was relaxed by DFT from the built lattice, with no search for rebuilt forms, so a lower form may exist.", "warnings": "The optimiser's points go through the program's interface for dynamics, which can warn of a trajectory's energy whenever the search jumps to an unrelated structure. A real change of electronic state at a given structure shows against its single point, and is then listed as a doubt."}, "known_errors": ["This sort of step missed our check against measurements. Against 6 measured segregation enthalpies on Si(001) and Ge(001), r²SCAN+rVV10 was off by 0.29 eV on average (53% of their mean size), and too low in 4. On the same structures the error was 0.30 eV (53%) in HSE06-D3(BJ), 0.26 eV (47%) in rev-vdW-DF2, 0.28 eV (51%) in RPBE. Of 9 differences over 0.3 eV between those cases, r²SCAN+rVV10 had the right sign in 8, and was off by 0.39 eV (72%) on average. The references are all one laboratory's, from growth that may not have reached equilibrium, and no compound was checked.", "On our structures, mostly of non-metals, VASP's single points repeated 133 of r²SCAN+rVV10's barriers to 0.008 eV on average (1% of their mean size), and 159 reaction energies to 0.012 eV (1%). A finer k-mesh moved such values by under 0.01 eV on average (under 1%), and by 0.17 eV at most.", "Segregation energies can depend more on the k-mesh than that average, where the dopant gives a carrier. A dopant can also give its carrier to the surface's own states, and its energy then needn't have levelled off by the deep reference's layer.", "Energies are electronic ones, extrapolated to no smearing, with no zero-point, thermal or entropy terms and no spin–orbit coupling. They hold for this slab and coverage, and the slab's size wasn't varied for this case."], "doubts": ["Some of these results are doubtful; see the notes after them."], "values": [{"quantity": "segregation energy to the top atomic layer", "definition": "The neutral slab's energy with the O atom there, less that with it in the eighth atomic layer, so it's negative where the shallower site is favoured. There is one O atom to 128 Å² of the face, so neither state is the dilute bulk's. Where a layer has several such sites, the lowest counts. A state whose carrier was spread out was also relaxed from the structure and moments of one in which it's trapped.", "eV": {"r²SCAN+rVV10": 0.14, "HSE06-D3(BJ)": -0.01, "rev-vdW-DF2": 0.32, "RPBE": 0.27}, "agreement": "The slab's 3 methods with dispersion lie on both sides of zero, and span 0.33 eV, or 236% of r²SCAN+rVV10's value. RPBE, without dispersion, has the same sign as r²SCAN+rVV10."}, {"quantity": "segregation energy to the second atomic layer (a fourfold site next to two anions)", "definition": "As for the value before, at this site.", "eV": {"r²SCAN+rVV10": -0.65, "HSE06-D3(BJ)": -0.79, "rev-vdW-DF2": -0.42, "RPBE": -0.47}, "agreement": "The slab's 3 methods with dispersion agree on the sign, and span 0.37 eV, or 57% of r²SCAN+rVV10's value. RPBE, without dispersion, has the same sign as r²SCAN+rVV10."}, {"quantity": "segregation energy to the second atomic layer (a threefold site next to one anion)", "definition": "As for the value before, at this site.", "eV": {"r²SCAN+rVV10": -1.15, "HSE06-D3(BJ)": -1.32, "rev-vdW-DF2": -0.81, "RPBE": -0.96}, "agreement": "The slab's 3 methods with dispersion agree on the sign, and span 0.51 eV, or 44% of r²SCAN+rVV10's value. RPBE, without dispersion, has the same sign as r²SCAN+rVV10."}, {"quantity": "segregation energy to the fourth atomic layer", "definition": "As for the value before, at this site.", "eV": {"r²SCAN+rVV10": -0.66, "HSE06-D3(BJ)": -0.68, "rev-vdW-DF2": -0.74, "RPBE": -0.66}, "agreement": "The slab's 3 methods with dispersion agree on the sign, and span 0.08 eV, or 12% of r²SCAN+rVV10's value. RPBE, without dispersion, has the same sign as r²SCAN+rVV10."}, {"quantity": "segregation energy to the sixth atomic layer", "definition": "As for the value before, at this site.", "eV": {"r²SCAN+rVV10": -0.08, "HSE06-D3(BJ)": -0.08, "rev-vdW-DF2": -0.07, "RPBE": -0.08}, "agreement": "The slab's 3 methods with dispersion agree on the sign, and span 0.01 eV. RPBE, without dispersion, has the same sign as r²SCAN+rVV10."}], "notes": ["In HSE06-D3(BJ) the total moment of the state “O in the fourth atomic layer” doesn't fit the number of electrons, since levels are partly filled over the k-points. A state with a gap may lie lower in that method."], "states": {"about": "All of these are r²SCAN+rVV10's, unless a key names another method. An atom's number is its place in the cell, and a bonded neighbour is any atom within about 1.3 times the sum of the covalent radii, which at a saddle can be a mere contact. Bader's charges are left out where their basins were doubtful, and on a slab with covalent bonds between like atoms, where their signs can mislead. Löwdin's are on another scale, and are too positive by the electrons that their orbitals miss, as their mean shows. Atoms' moments are Hirshfeld's. A slab's gap and edges are those of the whole thin slab at its k-points, surface states and underside included, so they aren't the material's own. Those points omit Γ, so they can overstate even the slab's gap, and serve only to compare states. The dipole is the whole cell's, and is positive where its positive end is on top.", "each": [{"state": "O in the top atomic layer", "formula": "Ga₄₈As₆₁H₁₂O", "forms_relaxed_by_dft": 2, "bonded_neighbours_Å": {"O4": "As6 1.82, As10 1.87"}, "loewdin_charges_e": {"O4": -0.66, "mean of all atoms": 0.03}, "moments_muB": {"cell": 1.0, "As11": 0.53, "As13": 0.11}, "gap_eV": {"r²SCAN+rVV10": 0.51, "HSE06-D3(BJ)": 0.91}, "band_edges_from_the_vacuum_eV": {"r²SCAN+rVV10": {"highest_filled": -5.31, "lowest_empty": -4.8}, "HSE06-D3(BJ)": {"highest_filled": -5.52, "lowest_empty": -4.6}}, "dipole_e_Å": -0.42, "positions_Å": "O4 6.82 5.97 24.75; As6 7.85 7.42 25.16; As10 7.24 4.42 23.78"}, {"state": "O in the second atomic layer (a fourfold site next to two anions)", "formula": "Ga₄₈As₆₁H₁₂O", "forms_relaxed_by_dft": 2, "bonded_neighbours_Å": {"O10": "As2 1.91, Ga20 1.95, Ga18 2.08"}, "loewdin_charges_e": {"O10": -0.66, "mean of all atoms": 0.03}, "moments_muB": {"cell": 1.0, "As4": 0.66}, "gap_eV": {"r²SCAN+rVV10": 0.5, "HSE06-D3(BJ)": 0.92}, "band_edges_from_the_vacuum_eV": {"r²SCAN+rVV10": {"highest_filled": -5.3, "lowest_empty": -4.8}, "HSE06-D3(BJ)": {"highest_filled": -5.49, "lowest_empty": -4.57}}, "dipole_e_Å": -0.41, "positions_Å": "As2 8.37 3.36 24.71; O10 7.34 3.96 23.21; Ga18 5.78 2.73 22.58; Ga20 8.26 5.39 22.26"}, {"state": "O in the second atomic layer (a threefold site next to one anion)", "formula": "Ga₄₈As₆₁H₁₂O", "forms_relaxed_by_dft": 1, "bonded_neighbours_Å": {"O7": "Ga18 1.80, Ga15 1.84"}, "loewdin_charges_e": {"O7": -0.72, "mean of all atoms": 0.03}, "moments_muB": {"cell": 1.0, "As1": 0.67}, "gap_eV": {"r²SCAN+rVV10": 0.74, "HSE06-D3(BJ)": 1.18}, "band_edges_from_the_vacuum_eV": {"r²SCAN+rVV10": {"highest_filled": -5.29, "lowest_empty": -4.55}, "HSE06-D3(BJ)": {"highest_filled": -5.49, "lowest_empty": -4.32}}, "dipole_e_Å": -0.41, "positions_Å": "O7 4.20 1.27 23.26; Ga15 2.95 0.09 22.59; Ga18 5.27 2.48 22.45"}, {"state": "O in the fourth atomic layer", "formula": "Ga₄₈As₆₁H₁₂O", "forms_relaxed_by_dft": 11, "bonded_neighbours_Å": {"O28": "Ga20 2.05, Ga22 2.05, Ga36 2.15, Ga38 2.15"}, "loewdin_charges_e": {"O28": -0.64, "mean of all atoms": 0.03}, "gap_eV": {"r²SCAN+rVV10": 0.0, "HSE06-D3(BJ)": 0.0}, "dipole_e_Å": -0.4, "positions_Å": "Ga20 8.23 5.78 21.93; Ga22 5.78 8.23 21.93; O28 7.00 7.00 20.84; Ga36 5.66 5.66 19.83; Ga38 8.35 8.35 19.83"}, {"state": "O in the sixth atomic layer", "formula": "Ga₄₈As₆₁H₁₂O", "forms_relaxed_by_dft": 4, "bonded_neighbours_Å": {"O42": "Ga34 1.98, Ga52 1.99, Ga50 2.00"}, "loewdin_charges_e": {"O42": -0.66, "mean of all atoms": 0.03}, "moments_muB": {"cell": 1.0, "Ga36": 0.34}, "gap_eV": {"r²SCAN+rVV10": 0.56, "HSE06-D3(BJ)": 0.83}, "band_edges_from_the_vacuum_eV": {"r²SCAN+rVV10": {"highest_filled": -4.87, "lowest_empty": -4.31}, "HSE06-D3(BJ)": {"highest_filled": -4.93, "lowest_empty": -4.1}}, "dipole_e_Å": -0.46, "positions_Å": "Ga34 8.26 2.92 19.33; O42 7.33 3.90 17.88; Ga50 5.82 2.95 16.97; Ga52 8.31 5.36 16.95"}, {"state": "O in the eighth atomic layer", "formula": "Ga₄₈As₆₁H₁₂O", "forms_relaxed_by_dft": 10, "bonded_neighbours_Å": {"O57": "Ga51 1.98, Ga68 1.99, Ga65 1.99"}, "loewdin_charges_e": {"O57": -0.67, "mean of all atoms": 0.03}, "moments_muB": {"cell": 1.0, "Ga50": 0.34}, "gap_eV": {"r²SCAN+rVV10": 0.51, "HSE06-D3(BJ)": 0.78}, "band_edges_from_the_vacuum_eV": {"r²SCAN+rVV10": {"highest_filled": -4.75, "lowest_empty": -4.24}, "HSE06-D3(BJ)": {"highest_filled": -4.8, "lowest_empty": -4.02}}, "dipole_e_Å": -0.45, "positions_Å": "Ga51 2.92 5.43 16.52; O57 3.87 4.50 15.05; Ga65 2.92 3.00 14.14; Ga68 5.35 5.46 14.14"}]}, "notes_on_the_results": {"doubts": ["As DFT relaxed the state “O in the top atomic layer”, O4–As6 formed.", "The slab is bonded otherwise in the state “O in the top atomic layer” than in “O in the eighth atomic layer” (Ga50–As57 formed, and O4–As11 parted), so the energy between them includes that rebuilding.", "The slab is bonded otherwise in the state “O in the second atomic layer (a fourfold site next to two anions)” than in “O in the eighth atomic layer” (Ga50–As57 formed, and As4–O10 parted), so the energy between them includes that rebuilding.", "The slab is bonded otherwise in the state “O in the second atomic layer (a threefold site next to one anion)” than in “O in the eighth atomic layer” (Ga50–As57 formed, and As1–O7 parted), so the energy between them includes that rebuilding.", "The slab is bonded otherwise in the state “O in the fourth atomic layer” than in “O in the eighth atomic layer” (Ga50–As57 formed), so the energy between them includes that rebuilding.", "The slab is bonded otherwise in the state “O in the sixth atomic layer” than in “O in the eighth atomic layer” (Ga50–As57 formed, and Ga36–O42 parted), so the energy between them includes that rebuilding.", "In the state “O in the top atomic layer”, O4–As11 has opened to 3.19 Å, so the dopant doesn't have all of that site's bonds.", "In the state “O in the second atomic layer (a fourfold site next to two anions)”, As4–O10 has opened to 3.37 Å, so the dopant doesn't have all of that site's bonds.", "In the state “O in the second atomic layer (a threefold site next to one anion)”, As1–O7 has opened to 3.14 Å, so the dopant doesn't have all of that site's bonds.", "In the state “O in the sixth atomic layer”, Ga36–O42 has opened to 2.99 Å, so the dopant doesn't have all of that site's bonds."]}, "run_times": ["r²SCAN+rVV10 relaxation in our DFT code, with the learned potential PET-MAD choosing the steps, 30 runs (122 atoms): 295 to 2,510 s each on 32 vCPUs (AMD EPYC, Intel Xeon).", "r²SCAN+rVV10 single point in our DFT code, with a search for lower electronic states, 30 runs (122 atoms): 153 to 824 s each on 32 vCPUs (AMD EPYC, Intel Xeon).", "rev-vdW-DF2 single point in our DFT code, with a search for lower electronic states, 6 runs (122 atoms): 133 to 241 s each on 32 vCPUs (AMD EPYC, Intel Xeon).", "RPBE single point in our DFT code, with a search for lower electronic states, 6 runs (122 atoms): 125 to 306 s each on 32 vCPUs (AMD EPYC, Intel Xeon).", "HSE06-D3(BJ) single point in our DFT code, with a search for lower electronic states, 6 runs (122 atoms): 37 to 44 s each on one H100."]}